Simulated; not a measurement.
{"series": "On surfaces of AlF₃, AlCl₃ hands one Cl to a metal atom, and leaves with one of the surface's halogen atoms", "what_changes": "the face or the site", "about": "These values are gathered from the members' own records, and the series may have further members that aren't given here. A pair of members is compared in the methods that have both. The methods disagree on it if two put it in opposite orders, each by more than any stated margin, and it's otherwise too close to tell if one is within that margin. Signs are counted likewise. A percentage is null where the mean size is within the margin. Agreement between methods doesn't show that they're right.", "quantities": [{"quantity": "the largest rise on the whole way from the reactants to the products, any desorption included, in eV", "methods_and_checks": ["A model of a step in thermal atomic layer etching. Materials and reagents are varied systematically, so this pair needn't be a known or workable etch. A star marks what is bound to the surface. Each gas is the one written molecule, though some would condense or form dimers, as those of Al and Ga do strongly. Plane-wave PAW DFT on slabs in the DFT code, with no zero-point terms. A learned potential proposed the structures, r²SCAN+rVV10 converged them, and any other method is a single point on those. This sort missed our check against the temperatures at which chlorosilanes begin to exchange Cl for F on fluoride powders, which tests only an order. Over 14 cases, the path's highest point over the free reagent in r²SCAN+rVV10 put 16 of 22 like pairs (73%) in the measured order, where the mark was 75% and chance gives 50%. No other reagent or sort of surface was tested. Si(CH₃)₄, which doesn't react, lay above SiCl₄ on 5 of the 5 fluorides that have both values, where the mark was 5 of 6. No single step's measured barrier was found. RPBE has no dispersion term, so can put a state that dispersion binds, as it does a large adsorbed molecule, far too high. The methods' agreement is therefore also counted without it. A search with twice the effort and another seed led DFT to a highest saddle or a product over 0.1 eV lower in 8 of 28 repeated cases (by up to 1.19 eV), and to another sort of outcome in 3. On bare oxides alone, it found a lower one in 4 of 7. "]}, {"quantity": "the saddle's energy from the gas, in eV", "methods_and_checks": ["A model of a step in thermal atomic layer etching. Materials and reagents are varied systematically, so this pair needn't be a known or workable etch. A star marks what is bound to the surface. Each gas is the one written molecule, though some would condense or form dimers, as those of Al and Ga do strongly. Plane-wave PAW DFT on slabs in the DFT code, with no zero-point terms. A learned potential proposed the structures, r²SCAN+rVV10 converged them, and any other method is a single point on those. This sort missed our check against the temperatures at which chlorosilanes begin to exchange Cl for F on fluoride powders, which tests only an order. Over 14 cases, the path's highest point over the free reagent in r²SCAN+rVV10 put 16 of 22 like pairs (73%) in the measured order, where the mark was 75% and chance gives 50%. No other reagent or sort of surface was tested. Si(CH₃)₄, which doesn't react, lay above SiCl₄ on 5 of the 5 fluorides that have both values, where the mark was 5 of 6. No single step's measured barrier was found. RPBE has no dispersion term, so can put a state that dispersion binds, as it does a large adsorbed molecule, far too high. The methods' agreement is therefore also counted without it. A search with twice the effort and another seed led DFT to a highest saddle or a product over 0.1 eV lower in 8 of 28 repeated cases (by up to 1.19 eV), and to another sort of outcome in 3. On bare oxides alone, it found a lower one in 4 of 7. "]}, {"quantity": "the adsorption energy, in eV", "methods_and_checks": ["A model of a step in thermal atomic layer etching. Materials and reagents are varied systematically, so this pair needn't be a known or workable etch. A star marks what is bound to the surface. Each gas is the one written molecule, though some would condense or form dimers, as those of Al and Ga do strongly. Plane-wave PAW DFT on slabs in the DFT code, with no zero-point terms. A learned potential proposed the structures, r²SCAN+rVV10 converged them, and any other method is a single point on those. This sort missed our check against the temperatures at which chlorosilanes begin to exchange Cl for F on fluoride powders, which tests only an order. Over 14 cases, the path's highest point over the free reagent in r²SCAN+rVV10 put 16 of 22 like pairs (73%) in the measured order, where the mark was 75% and chance gives 50%. No other reagent or sort of surface was tested. Si(CH₃)₄, which doesn't react, lay above SiCl₄ on 5 of the 5 fluorides that have both values, where the mark was 5 of 6. No single step's measured barrier was found. RPBE has no dispersion term, so can put a state that dispersion binds, as it does a large adsorbed molecule, far too high. The methods' agreement is therefore also counted without it. A search with twice the effort and another seed led DFT to a highest saddle or a product over 0.1 eV lower in 8 of 28 repeated cases (by up to 1.19 eV), and to another sort of outcome in 3. On bare oxides alone, it found a lower one in 4 of 7. "], "members": [{"member": "α-AlF₃(01-12) at its fivefold site", "note": "F* + AlCl₃ → Cl* + AlFCl₂. The gas is bound as an adduct, by its Al to the surface's F. Once the gas had left, the ligand moved to another atom. Its own record lists a doubt.", "r²SCAN+rVV10": -2.88, "HSE06-D3(BJ)": -2.7, "rev-vdW-DF2": -2.38, "RPBE": -1.06, "ωB97M-V": -2.79}, {"member": "α-AlF₃(01-12) at its sixfold site", "note": "F* + AlCl₃ → Cl* + AlFCl₂. The gas is bound as an adduct, by its Al to the surface's F. Its own record lists a doubt.", "r²SCAN+rVV10": -2.88, "HSE06-D3(BJ)": -2.7, "rev-vdW-DF2": -2.37, "RPBE": -1.05, "ωB97M-V": -2.79}, {"member": "α-AlF₃(01-12) with one added AlF₃ unit", "note": "F* + AlCl₃ → Cl* + AlFCl₂. The gas is bound as an adduct, by its Al to the surface's F. Its own record lists a doubt.", "r²SCAN+rVV10": -2.79, "HSE06-D3(BJ)": -2.66, "rev-vdW-DF2": -2.29, "RPBE": -0.99, "ωB97M-V": -2.71}], "agreement": {"margin": 0.03, "all methods but RPBE": {"on_each_member's_sign": {"agree": 3, "disagree": 0}, "on_each_pair's_order": {"agree": 2, "disagree": 0, "too_close_to_tell": 1}}, "all methods": {"on_each_member's_sign": {"agree": 3, "disagree": 0}, "on_each_pair's_order": {"agree": 2, "disagree": 0, "too_close_to_tell": 1}}, "HSE06-D3(BJ) against r²SCAN+rVV10": {"on_each_member's_sign": {"agree": 3, "disagree": 0}, "on_each_pair's_order": {"agree": 2, "disagree": 0, "too_close_to_tell": 1}, "mean_difference": 0.163, "mean_absolute_difference_as_percent_of_the_mean_size": 5.7, "mean_absolute_difference_in_changes_between_members_as_percent_of_their_mean_size": 55.6}, "rev-vdW-DF2 against r²SCAN+rVV10": {"on_each_member's_sign": {"agree": 3, "disagree": 0}, "on_each_pair's_order": {"agree": 2, "disagree": 0, "too_close_to_tell": 1}, "mean_difference": 0.503, "mean_absolute_difference_as_percent_of_the_mean_size": 17.7, "mean_absolute_difference_in_changes_between_members_as_percent_of_their_mean_size": 11.1}, "ωB97M-V against r²SCAN+rVV10": {"on_each_member's_sign": {"agree": 3, "disagree": 0}, "on_each_pair's_order": {"agree": 2, "disagree": 0, "too_close_to_tell": 1}, "mean_difference": 0.0867, "mean_absolute_difference_as_percent_of_the_mean_size": 3.0, "mean_absolute_difference_in_changes_between_members_as_percent_of_their_mean_size": 11.1}, "RPBE against r²SCAN+rVV10": {"on_each_member's_sign": {"agree": 3, "disagree": 0}, "on_each_pair's_order": {"agree": 2, "disagree": 0, "too_close_to_tell": 1}, "mean_difference": 1.82, "mean_absolute_difference_as_percent_of_the_mean_size": 63.7, "mean_absolute_difference_in_changes_between_members_as_percent_of_their_mean_size": 33.3}}}, {"quantity": "the reaction energy, in eV", "methods_and_checks": ["A model of a step in thermal atomic layer etching. Materials and reagents are varied systematically, so this pair needn't be a known or workable etch. A star marks what is bound to the surface. Each gas is the one written molecule, though some would condense or form dimers, as those of Al and Ga do strongly. Plane-wave PAW DFT on slabs in the DFT code, with no zero-point terms. A learned potential proposed the structures, r²SCAN+rVV10 converged them, and any other method is a single point on those. This sort missed our check against the temperatures at which chlorosilanes begin to exchange Cl for F on fluoride powders, which tests only an order. Over 14 cases, the path's highest point over the free reagent in r²SCAN+rVV10 put 16 of 22 like pairs (73%) in the measured order, where the mark was 75% and chance gives 50%. No other reagent or sort of surface was tested. Si(CH₃)₄, which doesn't react, lay above SiCl₄ on 5 of the 5 fluorides that have both values, where the mark was 5 of 6. No single step's measured barrier was found. RPBE has no dispersion term, so can put a state that dispersion binds, as it does a large adsorbed molecule, far too high. The methods' agreement is therefore also counted without it. A search with twice the effort and another seed led DFT to a highest saddle or a product over 0.1 eV lower in 8 of 28 repeated cases (by up to 1.19 eV), and to another sort of outcome in 3. On bare oxides alone, it found a lower one in 4 of 7. "], "members": [{"member": "α-AlF₃(01-12) at its fivefold site", "note": "F* + AlCl₃ → Cl* + AlFCl₂. Once the gas had left, the ligand moved to another atom. A first search with the ligand held on the reacting atom put it 0.6 eV higher in r²SCAN+rVV10. Its own record lists a doubt.", "r²SCAN+rVV10": 0.12, "HSE06-D3(BJ)": 0.09, "rev-vdW-DF2": 0.1, "RPBE": 0.2, "ωB97M-V": 0.08}, {"member": "α-AlF₃(01-12) at its sixfold site", "note": "F* + AlCl₃ → Cl* + AlFCl₂. Its own record lists a doubt.", "r²SCAN+rVV10": 0.12, "HSE06-D3(BJ)": 0.09, "rev-vdW-DF2": 0.1, "RPBE": 0.2, "ωB97M-V": 0.08}, {"member": "α-AlF₃(01-12) with one added AlF₃ unit", "note": "F* + AlCl₃ → Cl* + AlFCl₂. Its own record lists a doubt.", "r²SCAN+rVV10": 0.08, "HSE06-D3(BJ)": 0.07, "rev-vdW-DF2": 0.07, "RPBE": 0.09, "ωB97M-V": 0.06}], "agreement": {"margin": 0.03, "all methods but RPBE": {"on_each_member's_sign": {"agree": 3, "disagree": 0}, "on_each_pair's_order": {"agree": 0, "disagree": 0, "too_close_to_tell": 3}}, "all methods": {"on_each_member's_sign": {"agree": 3, "disagree": 0}, "on_each_pair's_order": {"agree": 0, "disagree": 0, "too_close_to_tell": 3}}, "HSE06-D3(BJ) against r²SCAN+rVV10": {"on_each_member's_sign": {"agree": 3, "disagree": 0}, "on_each_pair's_order": {"agree": 0, "disagree": 0, "too_close_to_tell": 3}, "mean_difference": -0.0233, "mean_absolute_difference_as_percent_of_the_mean_size": 21.9, "mean_absolute_difference_in_changes_between_members_as_percent_of_their_mean_size": null}, "rev-vdW-DF2 against r²SCAN+rVV10": {"on_each_member's_sign": {"agree": 3, "disagree": 0}, "on_each_pair's_order": {"agree": 0, "disagree": 0, "too_close_to_tell": 3}, "mean_difference": -0.0167, "mean_absolute_difference_as_percent_of_the_mean_size": 15.6, "mean_absolute_difference_in_changes_between_members_as_percent_of_their_mean_size": null}, "ωB97M-V against r²SCAN+rVV10": {"on_each_member's_sign": {"agree": 3, "disagree": 0}, "on_each_pair's_order": {"agree": 0, "disagree": 0, "too_close_to_tell": 3}, "mean_difference": -0.0333, "mean_absolute_difference_as_percent_of_the_mean_size": 31.2, "mean_absolute_difference_in_changes_between_members_as_percent_of_their_mean_size": null}, "RPBE against r²SCAN+rVV10": {"on_each_member's_sign": {"agree": 3, "disagree": 0}, "on_each_pair's_order": {"agree": 2, "disagree": 0, "too_close_to_tell": 1}, "mean_difference": 0.0567, "mean_absolute_difference_as_percent_of_the_mean_size": 53.1, "mean_absolute_difference_in_changes_between_members_as_percent_of_their_mean_size": null}}}]}